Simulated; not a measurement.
{"formula": "Zr9W4Ni", "space_group": "P6_3/mmc", "property": "electric field gradients and quadrupole couplings", "method": {"name": "r²SCAN", "program": "our DFT code", "known_error": "In our tests on 74 crystals, 83 quadrupole couplings of various elements lay typically 10% from the measured ones, and within 25% four times in five, though small ones can be far off."}, "notes": ["The gradients are for atoms at rest. Vzz is the tensor's principal value of largest size. A coupling is the size of eQVzz/h, for the isotope's tabulated quadrupole moment Q (Stone, IAEA, INDC(NDS)-0833, 2021). A site's number counts its element's sites in the structure's order.", "Spin–orbit coupling is left out, which can move the gradients at and beside W. In our tests it moved some heavy elements' by next to nothing, and Bi's in Bi₂Se₃ by over half.", "The gradient at Ni is less sure than the known error says. In our repeats of gradients over 0.3 × 10²¹ V/m² that passed our other checks, our DFT code's and VASP's sizes differed by over a quarter at 17 of 48 sites of Ni and 12 of 44 of Ir, against 4% of all others.", "We haven't compared a gradient at W1 and W2 with measurement, so the known error doesn't cover it."], "caution": "Some of these results are doubtful; see the notes after them.", "values": {"sites": {"Zr1": {"Vzz_1e21_V_per_m2": -8.38, "asymmetry": 0.54, "isotope": "91Zr", "quadrupole_coupling_size_MHz": 35.7, "highest_NQR_line_MHz": 10.2}, "Zr2": {"Vzz_1e21_V_per_m2": -4.5, "asymmetry": 0.53, "isotope": "91Zr", "quadrupole_coupling_size_MHz": 19.1, "highest_NQR_line_MHz": 5.47}, "W1": {"Vzz_1e21_V_per_m2": 10.1, "asymmetry": 0.0}, "W2": {"Vzz_1e21_V_per_m2": 4.06, "asymmetry": 0.95}, "Ni": {"Vzz_1e21_V_per_m2": 6.91, "asymmetry": 0.0, "Vzz_axis": "along c", "isotope": "61Ni", "quadrupole_coupling_size_MHz": 27.1, "highest_NQR_line_MHz": 13.5}}}, "structure": {"cell": {"a": 8.802, "c": 8.48}, "sites": [["Zr", "6h", 0.5428, 0.0856, 0.25], ["Zr", "12k", 0.199, 0.398, 0.0587], ["W", "2a", 0, 0, 0], ["W", "6h", 0.89, 0.78, 0.25], ["Ni", "2c", "1/3", "2/3", 0.25]], "relaxed_in": "r²SCAN", "starting_structure": "a guess, made by putting other elements into another crystal's structure, and relaxing or resizing it with learned potentials"}, "ground_state": {"method": "r²SCAN", "program": "our DFT code", "energy_above_hull_meV_per_atom": 23, "magnetic_order": "none"}, "notes_on_the_results": {"notes": ["By Löwdin's projections, Ni's d orbitals hold 8.80 electrons, and dxy + dx²−y² − (dxz + dyz)/2 − dz² is −0.05, with z along the axis of Vzz. These counts move charge from anions to cations, so they compare only between sites with like neighbours, and to about 0.03 electron. A positive imbalance makes Vzz more positive, but uneven p orbitals, which aren't counted, often outweigh it.", "At Zr1, Zr2, W1 and W2, a coarser mesh of k-points may change the gradient by up to a quarter, or by 0.04 × 10²¹ V/m² where it is small.", "Where the asymmetry is near 1, Vzz's sign and axis say little."]}, "run_times": {"this_property": ["Our DFT code, r²SCAN single point with electric field gradients, 2 runs (28 atoms): 34 s (5×5×5 k-mesh) and 42 s (6×6×6 k-mesh) on 16 vCPUs (Intel Xeon).", "Our DFT code, r²SCAN single point (28 atoms, 6×6×6 k-mesh): 20 s on 16 vCPUs (AMD EPYC).", "Together these used 26 vCPU-minutes."]}}